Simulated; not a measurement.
{"formula": "RbSr3Cu4Cl12", "space_group": "R32", "property": "electric field gradients and quadrupole couplings", "method": {"name": "r²SCAN+U+rVV10 (U = 3 eV on Cu)", "program": "dft", "known_error": "In our tests on 74 crystals, none a known magnet or with a U, 83 quadrupole couplings lay typically 10% from the measured ones, but small ones can be far off, and in four salts with nearly degenerate d orbitals Fe's Mössbauer splittings were mostly 1.6 to 3 times too large."}, "notes": ["The gradients are for atoms at rest. Vzz is the tensor's principal value of largest size. A coupling is the size of eQVzz/h, for the isotope's tabulated quadrupole moment Q (Stone, IAEA, INDC(NDS)-0833, 2021). A site's number counts its element's sites in the structure's order.", "The gradients are those of the magnetic state, whose order, uneven filling of the orbitals or slight distortion can give a site a gradient or an asymmetry that the structure's symmetry forbids. Where it makes a site's atoms differ, the largest is given. An NQR line leaves out the hyperfine field of that order, which would split it.", "The remaining notes are on the crystal's structure and ground state.", "r²SCAN+U+rVV10 can choose the wrong magnetic order, or give one to a crystal that really has none."], "caution": "Some of these results are doubtful; see the notes after them.", "values": {"sites": {"Rb": {"Vzz_1e21_V_per_m2": -0.2, "asymmetry": 0.0, "isotope": "87Rb", "quadrupole_coupling_size_MHz": 0.655, "highest_NQR_line_MHz": 0.327}, "Sr": {"Vzz_1e21_V_per_m2": -1.64, "asymmetry": 0.86, "isotope": "87Sr", "quadrupole_coupling_size_MHz": 12.1, "highest_NQR_line_MHz": 1.89}, "Cu1": {"Vzz_1e21_V_per_m2": 9.92, "asymmetry": 0.0, "Vzz_axis": "along c", "isotope": "63Cu", "quadrupole_coupling_size_MHz": 52.8, "highest_NQR_line_MHz": 26.4}, "Cu2": {"Vzz_1e21_V_per_m2": 3.48, "asymmetry": 0.94, "Vzz_axis": "along c", "isotope": "63Cu", "quadrupole_coupling_size_MHz": 18.5, "highest_NQR_line_MHz": 10.5}, "Cl1": {"Vzz_1e21_V_per_m2": 9.29, "asymmetry": 0.47, "isotope": "35Cl", "quadrupole_coupling_size_MHz": 18.4, "highest_NQR_line_MHz": 9.5}, "Cl2": {"Vzz_1e21_V_per_m2": 7.63, "asymmetry": 0.42, "isotope": "35Cl", "quadrupole_coupling_size_MHz": 15.1, "highest_NQR_line_MHz": 7.76}, "Cl3": {"Vzz_1e21_V_per_m2": 8.87, "asymmetry": 0.33, "isotope": "35Cl", "quadrupole_coupling_size_MHz": 17.5, "highest_NQR_line_MHz": 8.92}}}, "structure": {"cell": {"a": 14.366, "c": 10.372}, "sites": [["Rb", "3a", 0, 0, 0], ["Sr", "9d", 0.5516, 0, 0], ["Cu", "3b", 0, 0, 0.5], ["Cu", "9e", 0.4355, 0, 0.5], ["Cl", "9e", 0.594, 0, 0.5], ["Cl", "9e", 0.846, 0, 0.5], ["Cl", "18f", 0.0326, 0.2015, 0.1819]], "relaxed_in": "r²SCAN+U+rVV10 (U = 3 eV on Cu)", "starting_structure": "a calculated one from the Alexandria database"}, "ground_state": {"method": "r²SCAN+U+rVV10", "program": "dft", "energy_above_hull_meV_per_atom": 129, "magnetic_order": "ferromagnetic", "kind_of_order_is_decided_in_this_method": false}, "notes_on_the_results": {"notes": ["By Löwdin's projections, Cu1's d orbitals hold 9.87 electrons, and dxy + dx²−y² − (dxz + dyz)/2 − dz² is −0.04, with z along the axis of Vzz; Cu2's d orbitals hold 9.72 electrons, and dxy + dx²−y² − (dxz + dyz)/2 − dz² is −0.20, with z along the axis of Vzz. These counts move charge from anions to cations, so they compare only between sites with like neighbours, and to about 0.03 electron. A positive imbalance makes Vzz more positive, but uneven p orbitals, which aren't counted, often outweigh it.", "At Rb, Sr, Cl1, Cl2 and Cl3, a coarser mesh of k-points may change the gradient by up to a quarter, or by 0.04 × 10²¹ V/m² where it is small.", "Where the asymmetry is near 1, Vzz's sign and axis say little.", "The remaining notes are on the crystal's structure and ground state.", "The magnetic order is undecided, since the lowest states are too close to rank with confidence.", "The electrons with a U may settle in several states, and this is the lowest that a search found in this cell.", "The ground state's Fermi level lies less than 0.1 eV below a gap of about 3.6 eV, with 1 hole between them for every 20 atoms. A functional without exact exchange, or a high symmetry, can spread out a carrier that the real crystal traps.", "The crystal comes out as a metal with its U, which suits insulators: a U favours moments, and an order of charges or orbitals that would open a gap can be missed."]}, "run_times": {"this_property": ["r²SCAN+U+rVV10 single point with electric field gradients, 2 runs (20 atoms, spin-polarised): 2.4 min (175 k-points) and 4.2 min (7×7×7 k-mesh) on 16 vCPUs (Intel Xeon).", "r²SCAN+U+rVV10 single point (20 atoms, 6×6×6 k-mesh, spin-polarised): 3.5 min on 16 vCPUs (Intel Xeon).", "Together these used 2.7 vCPU-hours."]}}